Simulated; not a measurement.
{"formula": "CaSc2Pd4Zn", "space_group": "R-3m", "property": "orbital make-up of the electronic states", "method": {"name": "r²SCAN, with Löwdin's projections of the states", "program": "our DFT code", "known_error": "In our tests on 61 crystals, our DFT code and VASP agreed within 0.05 eV on a centre and 1 point on a share nine times in ten, but another choice of orbitals often changes a share by 10 to 60% of itself, and typically moves a centre by 0.1 eV, or by 0.3 for an early metal's d and 0.7 for a metal's p."}, "notes": ["Our DFT code projects the states on free atoms' orbitals, made orthogonal by Löwdin's method, and our own script averages over energy, so counts and shares are approximate.", "A shell's centre is the mean energy of the middle 80% of its filled states, over all its element's atoms, and its marks are the means around their 10% and 90% points. Its count includes its share of the bonds, so a formally empty shell has one too.", "In our tests against measurement (in arXiv:1505.05245 and arXiv:2007.11150), r²SCAN put the d states of Zn and Cd 1.6 to 3.2 eV too high.", "Energies are from the Fermi level, and states are counted down to −12 eV, or −17 for Sc 3d and Zn 3d. A shell may have gaps between its marks, so its centre is a mean and needn't be a level. Weight in a distant band can pull a mark far out, and the centre too.", "Densities of states are of both spins, and are converged to about 5%, except beside narrow peaks and in dips. Those at the Fermi level are averaged over about 0.1 eV, so beside a steep edge they take in its tail.", "The rest of the states lies in shells that aren't named, such as most elements' outer s, or in no orbital, as between the atoms. Most metals' empty p shells aren't projected on, so their neighbours' counts and shares take in part of that weight.", "The empty d shell of Ca is projected on for the shares, and not for the counts.", "The d shells of Ca and Sc are wide enough to take in part of the neighbours' states, so their weight in the filled states and at the Fermi level can be too high."], "values": {"filled_shells": {"Sc 3d": {"electrons_per_atom": 1.7, "centre_eV": -2.53, "lower_mark_eV": -4.7, "upper_mark_eV": -0.3}, "Pd 4d": {"electrons_per_atom": 9.4, "centre_eV": -3.41, "lower_mark_eV": -4.4, "upper_mark_eV": -2.4}, "Zn 3d": {"electrons_per_atom": 10.0, "centre_eV": -7.32, "lower_mark_eV": -7.4, "upper_mark_eV": -7.0}}, "states_at_the_fermi_level_per_eV_per_atom": 0.51, "mean_states_per_eV_per_atom_in_ranges_from_the_fermi_level": {"−1.5 to 0 eV": 0.38, "−0.3 to 0 eV": 0.46, "0 to 0.3 eV": 0.64, "0 to 1.5 eV": 0.59}, "shares_at_the_fermi_level_percent": {"Sc 3d": 40, "Pd 4d": 14, "Ca 3d": 8, "the rest": 38}, "states_at_the_fermi_level_per_eV_per_atom_of_its_element": {"Ca 3d": 0.33, "Sc 3d": 0.81, "Pd 4d": 0.15, "Zn 3d": 0.009}}, "structure": {"cell": {"a": 4.588, "c": 23.626}, "sites": [["Ca", "3a", 0, 0, 0], ["Sc", "6c", 0, 0, 0.2401], ["Pd", "6c", 0, 0, 0.1269], ["Pd", "6c", 0, 0, 0.3902], ["Zn", "3b", 0, 0, 0.5]], "relaxed_in": "r²SCAN", "starting_structure": "a calculated one from the Alexandria database"}, "ground_state": {"method": "r²SCAN", "program": "our DFT code", "energy_above_hull_meV_per_atom": 90, "magnetic_order": "none"}, "notes_on_the_results": {"notes": ["Within 1.5 eV of the Fermi level the density of states, per eV and atom and averaged over about 0.1 eV, is highest (0.86) at the upper end of that range. Within 1.5 eV of the Fermi level it is lowest (0.24) at −1.45 eV."]}, "run_times": {"this_property": ["Our DFT code, r²SCAN single point with density of states, 2 runs (8 atoms, 9×9×9 k-mesh, 17×17×17 k-mesh for the density of states): 23 to 25 s each on 16 vCPUs (AMD EPYC).", "Of these, the runs added for the analysis of the shells (methods run: r²SCAN) used 6.1 vCPU-minutes.", "Of these, the runs added for the analysis of the Fermi level (methods run: r²SCAN) used 6.7 vCPU-minutes.", "A calculation may also rest on runs that weren't added for it."]}}